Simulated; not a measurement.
{"material": "amorphous Si₆₅Zn₃₅ oxide", "family": "silicate glasses and oxynitrides", "design": {"base": "Si", "second": "Zn", "second_percent": 35, "third": null, "third_percent": 0, "fourth": null, "fourth_percent": 0, "nitrogen": 0}, "nominal_atomic_percent": {"O": 62.26, "Si": 24.53, "Zn": 13.21}, "method": "One cell of this glass, which learned potentials quenched from the melt and DFT then relaxed. One cell's values scatter about the glass's. Springs kept the hot anions from pairing. So fast a quench leaves more disorder than a real glass has, and the composition may really crystallise or unmix. VASP then calculated the cells in r²SCAN+rVV10 at one k-point, without spin. A cell counts as relaxed if no force is over 0.15 eV/Å. A learned potential proposes how the ions follow a strain or a field, and directions in which it slides are pinned. That can leave one cell's modulus a fifth too high. The moduli are Voigt's averages, an upper bound. Neighbours are counted within 1.32 times the cation's usual distance to its three nearest anions, and their means are over the cations. The mean bond length averages each kind of bond's median. The formation energy is from the elements' crystals and molecules, whose runs had their own cutoff and k-meshes, with no correction. The electrons' responses are plain r²SCAN's. The spectrum is of independent electrons on a finer mesh, with the empty bands raised by HSE06's shift. Tauc's line is fitted where α is 30,000 to 200,000 per cm, and no gap is given where it ends well below the cells' lowest transitions. The index is at 633 nm, from ε∞ in a finite field, with that spectrum's dispersion.", "check_against_measurements": {"summary": "Against measurements on dense films and bulk glasses of oxides and oxynitrides, this method's mean error, and its root-mean-square error in a change, were: density 1% low and 5% (45 cases); Young's modulus 18% low and 21% (29 cases); index 1% high and 3% (34 cases); dielectric constant κ 3% low and 37% (76 cases); Tauc gap 13% low and 23% (31 cases, and 1 with no value). Over amorphous materials of all sorts, they were 1% high and 2% for 50 bond lengths, and 1% high and 13% for 53 coordination numbers. No formation energy or thermal conductivity was compared.", "properties": {"density": {"bar": "met", "least_change_taken_as_resolved": "12%"}, "Young's modulus": {"bar": "missed, with an error in a change of 21% (23% among films), against a bar of 11% and 64% for predicting no change", "least_change_taken_as_resolved": "26%"}, "refractive index": {"bar": "missed, with an error in a change of 4.1% among films, against a bar of 3.5% and 19% for predicting no change", "least_change_taken_as_resolved": "7%"}, "dielectric constant κ": {"bar": "missed, with an error in a change of 37% (45% among films), against a bar of 15% and 90% for predicting no change", "least_change_taken_as_resolved": "57%"}, "Tauc gap": {"bar": "missed, with an error in a change of 23%, against a bar of 9% and 39% for predicting no change", "least_change_taken_as_resolved": "26%"}, "mean bond length": {"bar": "missed, with an error in a change of 2.7% among films, against a bar of 2% and 22% for predicting no change", "least_change_taken_as_resolved": "4%"}, "mean coordination number": {"bar": "missed, with an error in a change of 13% (15% among films), against a bar of 10% and 69% for predicting no change", "least_change_taken_as_resolved": "17%"}}}, "atoms_in_the_cell": {"O": 61, "Si": 24, "Zn": 13}, "density_g_per_cm3": 3.101, "youngs_modulus_gpa": 59.386, "mean_coordination": 4.027, "mean_bond_length_angstrom": 1.748, "formation_energy_ev_per_atom": -2.592, "static_dielectric_constant": 6.65, "refractive_index": 1.585, "tauc_gap_ev": 4.579, "bulk_modulus_gpa": 30.504, "shear_modulus_gpa": 25.259, "electronic_dielectric_constant": 2.477, "hse06_gap_between_levels_at_gamma_ev": 5.051, "failures": [], "structure_from_the_learned_potential": {"cubic_cell_side_angstrom": 11.13, "positions_angstrom": {"O": [[6.94, 3.279, 9.463], [10.55, 10.513, 8.239], [0.265, 4.369, 2.502], [4.254, 10.709, 7.63], [0.785, 6.971, 0.588], [2.708, 0.909, 10.662], [2.686, 3.231, 2.808], [6.135, 7.99, 1.273], [5.163, 5.573, 1.622], [7.377, 10.6, 4.186], [5.098, 9.502, 4.851], [0.742, 0.25, 1.109], [8.247, 7.34, 4.172], [7.145, 1.536, 0.234], [7.33, 8.854, 6.15], [4.636, 4.186, 5.389], [2.731, 8.52, 5.148], [2.534, 3.395, 6.747], [4.885, 2.241, 7.285], [0.109, 8.846, 10.049], [4.837, 6.865, 5.435], [0.249, 2.667, 4.938], [2.913, 5.935, 7.312], [10.541, 1.807, 7.34], [0.563, 8.115, 7.53], [0.886, 9.403, 2.856], [4.278, 9.946, 10.073], [3.667, 1.748, 5.04], [6.656, 5.337, 6.603], [2.897, 9.927, 1.111], [0.215, 1.294, 9.827], [2.393, 6.388, 9.754], [0.489, 4.867, 7.854], [7.503, 5.829, 10.605], [1.288, 5.51, 5.451], [2.521, 0.268, 3.209], [8.684, 4.995, 8.352], [9.556, 8.083, 0.868], [9.608, 9.403, 4.958], [3.912, 8.064, 8.308], [1.154, 2.777, 0.625], [4.865, 0.479, 0.965], [9.593, 4.116, 10.795], [5.016, 3.167, 0.42], [5.687, 2.16, 2.639], [2.026, 9.946, 8.641], [6.234, 0.787, 8.982], [8.787, 1.226, 9.256], [6.34, 0.221, 6.377], [9.131, 4.874, 4.673], [9.349, 7.141, 6.542], [2.396, 5.021, 0.966], [6.567, 5.341, 4.032], [4.892, 5.613, 9.171], [9.539, 10.942, 2.756], [0.864, 0.305, 5.59], [8.479, 5.631, 2.19], [4.209, 7.693, 3.087], [9.381, 0.896, 5.199], [3.538, 7.36, 0.668], [9.946, 6.585, 9.876]], "Si": [[1.734, 4.805, 6.885], [5.415, 0.717, 7.604], [3.627, 6.49, 8.697], [8.866, 5.23, 9.923], [8.682, 8.172, 5.518], [3.715, 10.888, 0.1], [5.759, 1.86, 1.016], [4.83, 7.178, 1.666], [4.238, 8.136, 4.616], [8.997, 10.792, 4.226], [1.743, 10.514, 2.063], [0.521, 9.367, 8.562], [8.118, 5.771, 3.745], [10.668, 7.622, 10.914], [5.645, 5.457, 5.366], [7.326, 1.758, 9.74], [1.189, 1.322, 11.081], [3.955, 2.896, 6.12], [1.614, 3.837, 1.747], [3.611, 9.627, 8.643], [6.508, 10.059, 5.431], [10.81, 1.389, 5.794], [2.291, 6.457, 0.235], [10.267, 0.943, 8.682]], "Zn": [[10.181, 9.379, 2.083], [1.735, 7.315, 6.207], [7.741, 7.106, 0.976], [11.056, 4.517, 4.452], [10.607, 6.472, 7.941], [4.349, 1.037, 3.362], [1.877, 1.904, 4.256], [9.854, 4.535, 1.418], [1.484, 9.945, 4.695], [8.632, 5.275, 6.501], [5.795, 4.849, 10.933], [6.429, 4.646, 8.325], [4.482, 3.905, 2.266]]}}, "structure_relaxed_by_dft": {"cubic_cell_side_angstrom": 11.022, "positions_angstrom": {"O": [[6.801, 3.263, 9.48], [10.455, 10.482, 8.126], [0.25, 4.416, 2.459], [4.233, 10.646, 7.544], [0.738, 6.916, 0.594], [2.746, 0.845, 10.71], [2.65, 3.311, 2.872], [6.022, 7.909, 1.292], [5.082, 5.449, 1.658], [7.373, 10.543, 4.062], [5.029, 9.549, 4.606], [0.695, 10.981, 1.004], [8.316, 7.351, 4.048], [7.105, 1.455, 0.3], [7.208, 8.769, 5.99], [4.571, 4.196, 5.231], [2.684, 8.57, 5.114], [2.525, 3.346, 6.641], [4.908, 2.293, 7.184], [0.065, 8.75, 9.893], [4.774, 6.924, 5.379], [0.284, 2.708, 4.876], [2.934, 5.861, 7.2], [10.489, 1.929, 7.318], [0.567, 8.104, 7.373], [0.827, 9.172, 2.861], [4.314, 9.833, 9.988], [3.68, 1.688, 4.967], [6.531, 5.337, 6.561], [2.915, 9.659, 1.144], [0.296, 1.296, 9.747], [2.266, 6.387, 9.57], [0.476, 4.825, 7.727], [7.398, 5.742, 10.476], [1.324, 5.497, 5.345], [2.462, 0.232, 3.116], [8.57, 4.842, 8.241], [9.396, 8.075, 0.808], [9.572, 9.41, 4.998], [3.903, 7.997, 8.197], [1.063, 2.541, 0.872], [4.893, 0.315, 1.112], [9.479, 3.987, 10.664], [4.935, 3.012, 0.533], [5.677, 2.035, 2.756], [2.029, 9.877, 8.606], [6.219, 0.782, 8.882], [8.736, 1.276, 9.212], [6.294, 0.26, 6.25], [9.031, 4.851, 4.612], [9.221, 7.096, 6.504], [2.282, 4.843, 0.754], [6.506, 5.441, 3.989], [4.795, 5.532, 9.147], [9.635, 10.99, 2.812], [0.848, 0.352, 5.574], [8.384, 5.585, 2.115], [4.039, 7.601, 3.027], [9.261, 1.004, 5.236], [3.49, 7.178, 0.595], [9.836, 6.475, 9.758]], "Si": [[1.734, 4.755, 6.772], [5.4, 0.755, 7.503], [3.58, 6.436, 8.606], [8.758, 5.12, 9.804], [8.63, 8.141, 5.45], [3.742, 10.674, 0.195], [5.734, 1.744, 1.135], [4.734, 7.05, 1.65], [4.142, 8.151, 4.516], [8.977, 10.793, 4.231], [1.726, 10.245, 2.058], [0.522, 9.322, 8.445], [8.066, 5.783, 3.668], [10.521, 7.551, 10.786], [5.555, 5.497, 5.303], [7.263, 1.747, 9.709], [1.19, 1.188, 0.03], [3.948, 2.88, 5.998], [1.581, 3.785, 1.753], [3.613, 9.554, 8.562], [6.453, 10.014, 5.275], [10.726, 1.481, 5.777], [2.201, 6.34, 0.164], [10.208, 1.012, 8.618]], "Zn": [[10.036, 9.436, 1.94], [1.786, 7.264, 6.122], [7.627, 7.062, 0.903], [10.955, 4.544, 4.381], [10.531, 6.45, 7.836], [4.397, 0.725, 3.429], [1.888, 1.868, 4.156], [9.727, 4.427, 1.389], [1.206, 9.809, 4.681], [8.51, 5.207, 6.424], [5.699, 4.687, 10.874], [6.337, 4.608, 8.27], [4.501, 3.778, 2.423]]}}, "run_times": ["melt and quench on the learned potential PET-MAD-S 1.6 (with VASP's single points, to correct its pressure), 6 runs (98 to 101 atoms): 3,765 to 8,318 s each on 4 vCPUs (AMD EPYC, Intel Xeon).", "r²SCAN+rVV10 relaxation in VASP, 6 runs (98 to 101 atoms): 689 to 4,106 s each on 16 vCPUs (AMD EPYC, Intel Xeon).", "r²SCAN response to a field in VASP, 4 runs (98 to 101 atoms): 1,002 to 2,077 s each on 16 vCPUs (AMD EPYC, Intel Xeon).", "r²SCAN+rVV10 force constants in VASP, 4 runs (98 to 101 atoms): 1,300 to 1,923 s each on 16 vCPUs (AMD EPYC).", "r²SCAN+rVV10 elastic constants in VASP, 6 runs (98 to 101 atoms): 1,594 to 3,095 s each on 16 vCPUs (AMD EPYC, Intel Xeon).", "HSE06 levels in VASP, 4 runs (98 to 101 atoms): 125 to 231 s each on 16 vCPUs (AMD EPYC, Intel Xeon).", "r²SCAN optical spectrum in VASP, 4 runs (98 to 101 atoms): 393 to 773 s each on 16 vCPUs (AMD EPYC, Intel Xeon).", "r²SCAN response to a field in VASP (again, by damped steps, as the Born charges had missed their sum rule), 2 runs (98 atoms): 1,152 to 1,429 s each on 16 vCPUs (Intel Xeon)."]}